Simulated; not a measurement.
{"formula": "AgPO3", "space_group": "P2_1/c", "property": "band gap under pressure", "method": {"name": "r²SCAN, from cells of slightly less and more volume with the shape and atoms relaxed, at 0 K", "program": "dft", "known_error": "In our tests of r²SCAN on nine mostly stiff crystals without moments, the gap's dE/d ln V was on average 1.0 eV from the measured one and its dE/dP 7 meV per GPa, though a soft crystal's error per GPa can be many times that."}, "notes": ["The remaining notes are on the crystal's structure and ground state.", "A crystal with this formula and space group has been made, but this one began from another, predicted structure, and needn't have the same arrangement of atoms.", "r²SCAN puts Cu's and Ag's filled d levels too high, so such a compound's gap is typically 0.8 to 1.5 eV too narrow, and can close."], "caution": "Some of these results are doubtful; see the notes after them.", "structure": {"cell": {"a": 5.825, "b": 4.278, "c": 11.272, "beta": 109.72}, "sites": [["Ag", "4e", 0.1685, 0.139, 0.4222], ["P", "4e", 0.3563, 0.6277, 0.6709], ["O", "4e", 0.1174, 0.4928, 0.6679], ["O", "4e", 0.4335, 0.6309, 0.2868], ["O", "4e", 0.3842, 0.7256, 0.0565]], "relaxed_in": "r²SCAN", "starting_structure": "a calculated one from the Alexandria database"}, "values": {"gap_slope_with_pressure_meV_per_GPa": -23.5, "gap_slope_with_log_volume_eV": 0.55, "least_direct_gap_slope_with_log_volume_eV": 0.89, "hydrostatic_bulk_modulus_GPa": 23.4}, "ground_state": {"method": "r²SCAN", "program": "dft", "energy_above_hull_meV_per_atom": 14, "band_gap_eV": 2.56, "magnetic_order": "none"}, "notes_on_the_results": {"notes": ["With 2% less and more volume (steps of 0.02 in ln V), and the shape and atoms relaxed, the pressure changes by +0.53 and −0.41 GPa, which is a bulk modulus of 23.4 GPa. Each 1% of volume changes a by 0.26%, b by 0.34% and c by 0.49%, and the angles too.", "The r²SCAN gap changes by −14 meV when squeezed and by +8 meV when stretched, so dE/d ln V is 0.55 eV and dE/dP is −23.5 meV per GPa. The two sides differ, so that slope is rough.", "The least direct gap changes by −18 meV when squeezed and by +17 meV when stretched, so its dE/d ln V is 0.89 eV and its dE/dP is −37.9 meV per GPa.", "A slope of under 1 eV in the volume is within the method's error, so even its sign is unsure.", "The remaining notes are on the crystal's structure and ground state.", "The crystal's relaxation moved far from the starting structure.", "The crystal lies 14 meV per atom above another structure of this formula, a measured one (COD 2229539) in space group P2_1/c too but with its atoms arranged differently."]}, "run_times": {"this_property": ["r²SCAN relaxation in a fixed cell, 9 runs (20 atoms, 150 k-points): from 10 s (1 step) to 35 s (7 steps) on 16 vCPUs (AMD EPYC), summing to 3.5 min.", "r²SCAN single point with band energies, 3 runs (20 atoms, 36 k-points, bands at 43 k-points): 6 to 9 s each on 16 vCPUs (AMD EPYC), summing to 22 s.", "Together these used 62 vCPU-minutes."]}}